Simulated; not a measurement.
{"formula": "K2(OH)Br", "space_group": "P2_1/m", "property": "spin–orbit splittings at the band edges", "method": {"name": "r²SCAN with spin–orbit coupling", "program": "dft", "known_error": "In our tests on 11 semiconductors with no atom heavier than tellurium, r²SCAN's split-off energies were typically 5% under the measured ones (in Carrier and Wei, arXiv:cond-mat/0403409), while its gaps are usually too narrow, and its spin splittings have had only one test against measurement (Sakano et al., arXiv:1205.3005)."}, "notes": ["The bands, and so the gap, were made self-consistent with spin–orbit coupling, with no atom moved.", "The crystal has an inversion, which with time reversal keeps every level twofold, so no band's spins are split.", "The remaining notes are on the crystal's structure and ground state.", "The gap in r²SCAN is typically 20 to 30% too narrow, by our tests."], "structure": {"cell": {"a": 6.71, "b": 4.248, "c": 8.47, "beta": 108.15}, "sites": [["K", "2e", 0.205, 0.25, 0.3818], ["K", "2e", 0.2098, 0.25, 0.966], ["O", "2e", 0.8135, 0.25, 0.8281], ["H", "2e", 0.6622, 0.25, 0.7887], ["Br", "2e", 0.6784, 0.25, 0.3]], "relaxed_in": "r²SCAN", "starting_structure": "a calculated one from the Materials Project"}, "values": {"r²SCAN_gap_without_the_coupling_eV": 4.29, "r²SCAN_gap_with_the_coupling_eV": 4.28, "valence_top_at": "Γ", "conduction_bottom_at": "Γ", "valence_spin_splitting_meV": 0, "valence_spin_splitting_coefficient_α_eV_Å": 0, "conduction_spin_splitting_meV": 0, "conduction_spin_splitting_coefficient_α_eV_Å": 0}, "ground_state": {"method": "r²SCAN", "program": "dft", "energy_above_hull_meV_per_atom": 3, "magnetic_order": "none"}, "notes_on_the_results": {"notes": ["Without the coupling, neither edge is a threefold level that lies clear of the other bands, so no split-off energy is given."]}, "run_times": {"this_property": ["r²SCAN+SOC single point with band energies (10 atoms, 36 k-points, with a search for the band edges over many further k-points): 7 s on 16 vCPUs (AMD EPYC)."]}}